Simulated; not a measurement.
{"formula": "W2MoCr", "space_group": "P4/mmm", "property": "orbital make-up of the electronic states", "method": {"name": "r²SCAN, with Löwdin's projections of the states", "program": "our DFT code", "known_error": "In our tests on 61 crystals, our DFT code and VASP agreed within 0.05 eV on a centre and 1 point on a share nine times in ten, but another choice of orbitals often changes a share by 10 to 60% of itself, and typically moves a centre by 0.1 eV, or by 0.3 for an early metal's d and 0.7 for a metal's p."}, "notes": ["Our DFT code projects the states on free atoms' orbitals, made orthogonal by Löwdin's method, and our own script averages over energy, so counts and shares are approximate.", "A shell's centre is the mean energy of the middle 80% of its filled states, over all its element's atoms, and its marks are the means around their 10% and 90% points. Its count includes its share of the bonds, so a formally empty shell has one too.", "Energies are from the Fermi level, and states are counted down to −17 eV. A shell may have gaps between its marks, so its centre is a mean and needn't be a level. Weight in a distant band can pull a mark far out, and the centre too.", "Densities of states are of both spins, and are converged to about 5%, except beside narrow peaks and in dips. Those at the Fermi level are averaged over about 0.1 eV, so beside a steep edge they take in its tail.", "The rest of the states lies in shells that aren't named, such as most elements' outer s, or in no orbital, as between the atoms. Most metals' empty p shells aren't projected on, so their neighbours' counts and shares take in part of that weight.", "These states are calculated without spin–orbit coupling, which would split W 5d.", "The remaining notes are on the crystal's structure and ground state.", "r²SCAN puts the magnetic metals Cr, Fe and Co too low in energy beside many of their compounds, so one that has been made can seem unstable, most of all where that element is among its competing phases."], "caution": "The crystal's structure or ground state is in some doubt; see the notes after the results.", "structure": {"cell": {"a": 3.09, "c": 6.178}, "sites": [["W", "2g", 0, 0, 0.2589], ["Mo", "1c", 0.5, 0.5, 0], ["Cr", "1d", 0.5, 0.5, 0.5]], "relaxed_in": "r²SCAN", "starting_structure": "a calculated one from the Alexandria database"}, "values": {"filled_shells": {"W 5d": {"electrons_per_atom": 4.8, "centre_eV": -3.06, "lower_mark_eV": -5.0, "upper_mark_eV": -1.3}, "Mo 4d": {"electrons_per_atom": 5.3, "centre_eV": -3.02, "lower_mark_eV": -5.2, "upper_mark_eV": -1.0}, "Cr 3d": {"electrons_per_atom": 5.2, "centre_eV": -2.27, "lower_mark_eV": -4.4, "upper_mark_eV": -0.8}}, "states_at_the_fermi_level_per_eV_per_atom": 0.51, "mean_states_per_eV_per_atom_in_ranges_from_the_fermi_level": {"−1.5 to 0 eV": 0.69, "−0.3 to 0 eV": 0.5, "0 to 0.3 eV": 0.38, "0 to 1.5 eV": 0.95}, "shares_at_the_fermi_level_percent": {"Cr 3d": 35, "W 5d": 27, "Mo 4d": 25, "the rest": 13}, "states_at_the_fermi_level_per_eV_per_atom_of_its_element": {"W 5d": 0.27, "Mo 4d": 0.51, "Cr 3d": 0.72}}, "ground_state": {"method": "r²SCAN", "program": "our DFT code", "energy_above_hull_meV_per_atom": 109, "magnetic_order": "ferromagnetic", "kind_of_order_is_decided_in_this_method": false}, "notes_on_the_results": {"notes": ["Within 1.5 eV of the Fermi level the density of states, per eV and atom and averaged over about 0.1 eV, is highest (1.92) at the upper end of that range. Within 1.5 eV of the Fermi level it is lowest (0.35) at +0.15 eV.", "The remaining notes are on the crystal's structure and ground state.", "The magnetic order is undecided, since the lowest states are too close to rank with confidence. DFT often gives a metal weak moments that the real one lacks, so this one's may not be real."]}, "run_times": {"this_property": ["Our DFT code, r²SCAN single point with density of states (4 atoms, 864 k-points, 4,851-point k-mesh for the density of states, spin-polarised): 82 s on 4 vCPUs (AMD EPYC)."]}}